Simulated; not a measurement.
{"formula": "Nb5Ge", "space_group": "Cmmm", "property": "surface energy and work function", "of": {"face": "(0 0 1)", "terminations": ["Nb2Ge, with 3 Nb at 1.74 Å beneath it as cut", "3 Nb, with Nb2Ge at 1.74 Å beneath it as cut"]}, "method": {"name": "r²SCAN on a slab", "program": "dft", "known_error": "In our r²SCAN tests, work functions were 0.2 eV too low on average and up to 0.7 (37 faces of 16 crystals), and five elements' mean surface energies within 21% of measurement; compounds' are untested."}, "notes": ["The surface stress is rough: in our test on one face of a metal, it went from 0.8 to 1.9 N/m with the mesh and the thickness.", "The cut breaks 43.1 Nb–Nb (2.79 to 3.48 Å) and 13.3 Nb–Ge (2.81 to 2.86 Å) bonds per nm², for the two new faces together.", "The slab's two sides differ, so its energy and stress are their means, and any pair of numbers is in the order of the terminations.", "The slab is bare and stoichiometric. A learned potential (PET-OMat) chose its cut and starting positions, from which r²SCAN relaxed it, with its middle held. A reconstruction may have been missed, and no other thickness was tried."], "structure": {"cell": {"a": 4.425, "b": 13.628, "c": 3.477}, "sites": [["Nb", "2a", 0, 0, 0], ["Nb", "4i", 0, 0.3335, 0], ["Nb", "4j", 0, 0.1599, 0.5], ["Ge", "2c", 0.5, 0, 0.5]], "relaxed_in": "r²SCAN", "starting_structure": "a calculated one from the Alexandria database", "slab": {"atoms": 30, "thickness_A": 17.4, "surface_cell": {"a": 4.42, "b": 7.16, "gamma": 72.0}}}, "values": {"mean_surface_energy_J_per_m2": 2.39, "work_function_eV": [3.65, 4.24], "mean_tensile_surface_stress_averaged_over_directions_N_per_m": 3.3, "outer_atoms_move_out_from_slab_middle_A": [{"Nb": -0.11, "Ge": 0.06}, {"Nb": -0.1}]}, "ground_state": {"method": "r²SCAN", "program": "dft", "energy_above_hull_meV_per_atom": 67, "magnetic_order": "none"}, "notes_on_the_results": {"notes": ["Another cut of this face gives 2.44 J/m²."]}, "run_times": {"this_property": ["The learned potential PET-OMat, first guess at the structure, which DFT may not use (6 atoms): 9 s on 4 vCPUs (Intel Xeon).", "The learned potential PET-OMat, screening and relaxations of candidate slabs, 3 runs (at most 112 atoms): from 45 s (1 face) to 2.5 min (13 faces) on 16 vCPUs, summing to 4.0 min.", "r²SCAN relaxation in a fixed cell (12 atoms, 99 k-points, cell with vacuum, 4 steps): 2.5 min on 4 vCPUs (AMD EPYC 7R43).", "r²SCAN relaxation in a fixed cell, 4 runs (cell with vacuum, 7 steps): from 83 s (24 atoms, 66 k-points) to 2.1 min (60 atoms, 27 k-points) on 16 vCPUs, summing to 7.3 min.", "r²SCAN single point, 4 runs: from 31 s (12 atoms, 208 k-points, cell with vacuum) to 3.1 min (48 atoms, 64 k-points, cell with vacuum) on 4 vCPUs, summing to 5.7 min.", "r²SCAN single point, 6 runs: from 22 s (6 atoms, 1,976 k-points) to 2.8 min (30 atoms, 104 k-points, cell with vacuum) on 16 vCPUs, summing to 7.2 min.", "Together these used 5.5 vCPU-hours.", "These runs were for 5 cuts of its faces together."]}}